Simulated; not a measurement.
{"property": "binding of a point defect to a dislocation", "host": "ZnS", "host_structure": "zinc-blende", "dislocation": "30° Shockley partial", "burgers_vector": "1/6⟨112⟩, 2.20 Å long", "line": "⟨110⟩", "glide_plane": "{111}", "core": "S core", "form": "glide set, unreconstructed", "defect": "Ga in place of Zn", "series": ["Substitutes for Zn, and its vacancy, at the 30° Shockley partial (S core) in ZnS, by defect", "Ga in place of Zn at the dislocations of ZnS, by dislocation"], "definition": "The defect's energy in the perfect crystal less that at its best place found at the core, each over the same cell without it, so that a positive value means attraction. The defect is defined by the atoms added and removed, and may take any shape. The main value has the Fermi level at the middle of each method's own gap, and on each side the charge that HSE06 makes stable there, among those found. The cores' own bands keep their filling.", "cell": "A periodic cell of 576 atoms, 15.2 Å long along the line, has two straight dislocations of opposite sign, joined by a ribbon of intrinsic stacking fault. Each lies 18 Å from the nearest other, and the cell was strained to cancel its mean stress, except along the line. The two cores are chemically unlike, and can carry opposite charges, which shifts each one's electrostatic potential. One dislocation takes the defect.", "method": "Plane-wave PAW DFT in our DFT code, at 0 K, with no vibrations or spin–orbit coupling. Every run has a cutoff of 330 eV (the middle of its fade, and below the program's default for many elements) and Gaussian smearing of 0.01 eV. r²SCAN relaxed the structures, at its own lattice. The values in HSE06 and a dielectric-dependent r²SCAN hybrid (18.4% exact exchange, which is 1/ε∞ in r²SCAN) are single points on those. Each supercell's energy follows our DFT code's search for lower electronic states, magnetic ones included. The reference is a perfect supercell of 576 atoms with the same length along the line. Forces are under 0.02 eV/Å, at the k-point (¼, ¼, ¼). Charged cells have Kumagai and Oba's correction, with r²SCAN's static permittivity (a mean of 8.5), and the two cells are aligned by the potential at the atoms farthest from the cores. A charge counts only where our own test finds its carriers bound to the defect, and not spread through the cell or along a core. A carrier that only a hybrid's own relaxation would trap is missed.", "search": "At the core the learned potential PET-MAD made 56 relaxations, from unlike sites and from random leaps. At each charge of the main search another learned potential relaxed 34 starts. DFT relaxed 9 structures: the lowest of those and some sites picked for their strain or bonding, and at other charges its own lowest and some with a bond opened. The perfect crystal was searched likewise, with 8 in DFT.", "known_errors": "This kind of calculation missed its small check against measurements. In Si, r²SCAN binds neutral O 44% and neutral B 90% more strongly than measured, and neutral Au 53% more weakly, though measurements average over sites. A weaker check of sites, mostly against images of nitride alloys, passed with 9 of 10: in eight cases in GaN, AlN and diamond (four from one experiment) r²SCAN puts the solute on the observed side of the core, as its size alone would, and in GaN it picks the dislocation that gathers more Al, but not the one that gathers more Mg. Binding energies in other hosts, and the charge levels, are unchecked. In 15 repeats, a cell with 1.8 times the atoms changed r²SCAN's binding by 0.025 eV (3%) on average, and by up to 0.08 eV (20%) for a charged dopant in GaAs. In 5, a longer line changed it by 0.016 eV (1%) on average. In 29 random cases, two searches from different seeds, one twice as wide and neither with exchanges of atoms, gave main values within 0.05 eV in 25. For a vacancy and an interstitial in SiC they differed by 0.6 and 0.7 eV (19 and 66%). In 6 cases the energy at some charge differed by over 0.1 eV, so the other charges and the levels are less sure. On 67 bindings in 14 semiconductors, r²SCAN in VASP differed by 0.024 eV (2%) on average, and at most by 0.18 eV (43%), for Cu in InP. That leaves out five in which VASP ended in another spin state, and those in which it gave no value. In 58 tests of r²SCAN, PBEsol and RPBE on small cells, these settings gave forces within 0.5% of those at 600 eV with the default cores.", "doubts": ["A charged defect's binding here includes the electrostatic potential of a charged line, which depends on the distance to the other core, and in a real crystal on its screening."], "charge": {"at_the_core": 1, "in_the_perfect_crystal": 1}, "binding_energy_eV": {"r²SCAN": 0.89, "HSE06": 0.92, "dielectric-dependent r²SCAN hybrid": 0.93}, "agreement": "All find attraction. They span 0.04 eV, or 4% of their mean size.", "by_charge": {"+1": {"r²SCAN at the core": "4 S at 2.24–2.40 Å, 0.0 μB", "r²SCAN in the perfect crystal": "4 S at 2.30 Å, 0.0 μB", "binding_eV": {"r²SCAN": 0.89, "HSE06": 0.92}}, "0": {"r²SCAN at the core": "changes the other dislocation's bonds, probably by passing carriers to it", "r²SCAN in the perfect crystal": "4 S at 2.46–2.47 Å, 1.0 μB"}, "−1": {"r²SCAN at the core": "changes the other dislocation's bonds, probably by passing carriers to it", "r²SCAN in the perfect crystal": "3 S + 3 Zn at 2.49–2.83 Å, 0.0 μB"}, "−3": {"r²SCAN at the core": "not calculated", "r²SCAN in the perfect crystal": "leaves electrons in a band"}}, "charge_levels": {"about": "Transitions between the charges that count, in eV above the perfect crystal's valence edge, so with no shallow, hydrogen-like ones. HSE06 has only the charges that r²SCAN makes stable, or nearly so, in or near its gap, at the core or in the crystal. The core's are given only within the window in which the clean core stays neutral, as judged by the clean array's bands and by opening or forming a bond to trap two carriers, with like trials of one.", "r²SCAN": {"crystal's_gap": 2.71, "in_the_perfect_crystal": {"+1/−1": 2.68}, "window": [0.99, 2.47], "at_the_core": "none found", "binding_eV_with_the_Fermi_level_at_the_window's_ends": [0.89, 0.89]}, "HSE06": {"crystal's_gap": 3.38, "in_the_perfect_crystal": {"+1/−1": 3.22}, "window": [1.42, 3.14], "at_the_core": "none found", "binding_eV_with_the_Fermi_level_at_the_window's_ends": [0.92, 0.92]}}, "by_place": {"about": "r²SCAN's binding at each unlike place that it relaxed, with the charge +1 there and in the perfect crystal.", "columns": ["x from the core's middle (Å)", "y", "the clean site's volume (% over the crystal's)", "nearest atoms", "binding (eV)"], "rows": [[-1.6, 0.6, 0.0, "4 S at 2.24–2.40 Å", 0.89], [-1.0, 0.6, 0.0, "4 S at 2.24–2.42 Å", 0.83], [0.4, -2.5, -1.7, "4 S at 2.21–2.34 Å", 0.8], [2.4, 0.6, -0.4, "4 S at 2.21–2.34 Å", 0.71], [1.0, 3.7, 4.2, "4 S at 2.28–2.34 Å", 0.26], [9.3, -8.6, 0.0, "4 S at 2.30 Å", 0.0, "between the dislocations"]]}, "structures_in_r²SCAN": {"about": "Of the main states. Atoms are given in Å from the guest, with z along the line, and at the core y normal to {111}. The crystal's nearest neighbours are 2.33 Å apart. A Löwdin charge depends on its basis, and suits only a comparison of the two places.", "clean_core": {"period_ang": 3.81, "in_7.62_ang_of_line": {"rings_of_3_4_5_or_7_atoms": {}, "atoms_without_their_four_usual_neighbours": {"S bonded to 3 Zn": 2}}, "shortest_and_longest_bonds_ang": {"Zn–S": [2.24, 2.51]}, "least_and_greatest_bond_angle_deg": [86, 135]}, "at_the_core": {"ang_from_the_core's_middle": 1.6, "side": "away from the extra half-plane (stretched)", "clean_site's_Voronoi_volume_percent_over_the_crystal's": 0.0, "clean_site's_neighbours": {"S": 4}, "electron's_potential_energy_at_the_clean_site_over_the_far_atoms'_eV": 0.78, "nearest_atoms": "4 S at 2.24–2.40 Å", "ang_off_its_site": 0.11, "host_atoms_that_moved_over_0.3_bonds": 1, "Lowdin_charge_e": 0.38, "moment_added_to_the_cell_muB": 0.0, "charge_correction_eV": 0.09, "atoms": ["Ga 0.00 0.00 0.00", "S 1.86 -0.83 -0.93", "S -1.21 -0.71 1.75", "S 0.25 2.33 0.31", "S -1.23 -0.63 -1.97", "S 1.83 -0.76 2.83", "Zn -1.29 -3.01 1.62", "Zn -0.90 3.18 -1.61", "Zn 1.96 -3.07 -0.52", "Zn 0.06 0.08 -3.80", "Zn -3.34 0.12 1.83", "S -0.23 -3.84 -0.29", "Zn -1.28 -2.99 -2.15", "Zn -0.83 3.05 2.30", "Zn -3.40 0.15 -1.93", "Zn 2.55 3.09 0.60", "Zn 3.95 0.10 -0.90"]}, "in_the_perfect_crystal": {"nearest_atoms": "4 S at 2.30 Å", "ang_off_its_site": 0.0, "host_atoms_that_moved_over_0.3_bonds": 0, "Lowdin_charge_e": 0.36, "moment_added_to_the_cell_muB": 0.0, "charge_correction_eV": 0.09, "atoms": ["Ga 0.00 0.00 0.00", "S 0.00 2.30 0.00", "S -2.17 -0.77 0.00", "S 1.08 -0.77 -1.88", "S 1.08 -0.77 1.88", "Zn 3.34 0.02 -1.90", "Zn -3.32 0.02 -1.95", "Zn -0.03 0.02 -3.84", "Zn 3.34 0.02 1.90", "Zn -1.12 3.12 -1.95", "Zn -3.32 0.02 1.95", "Zn -0.03 0.02 3.85", "Zn -1.12 3.12 1.95", "Zn 1.10 -3.16 1.90", "Zn -2.19 -3.16 0.00", "Zn 1.10 -3.16 -1.90", "Zn 2.25 3.12 0.00"]}}, "run_times": ["r²SCAN relaxation of the host alone in the dipole's cell, with a search for lower electronic states, in our DFT code (576 atoms): 43 s on one H100.", "a search of a defect's sites and shapes, with the learned potential PET-MAD, 2 runs (576 atoms): 175 to 337 s each on 16 vCPUs (AMD EPYC 9755).", "r²SCAN relaxation of the defect in the dipole's cell, with a search for lower electronic states, in our DFT code, 9 runs (576 atoms): 40 to 165 s each on one H100.", "relaxations with a learned potential, and not DFT, 7 runs (576 atoms): 3 to 9 s each on one shared H100.", "r²SCAN relaxation of the host after the guest has left, in the dipole's cell, with a search for lower electronic states, in our DFT code, 3 runs (576 atoms): 39 to 46 s each on one H100.", "HSE06 single point of the defect in the dipole's cell, with a search for lower electronic states, in our DFT code, 2 runs (576 atoms): 89 to 92 s each on one H100.", "HSE06 single point of the host alone in the dipole's cell, with a search for lower electronic states, in our DFT code (576 atoms): 93 s on one H100.", "r²SCAN relaxation of carriers that the clean core traps, in the dipole's cell, with a search for lower electronic states, in our DFT code, 7 runs (576 atoms): 48 to 412 s each on one H100.", "HSE06 single point of carriers that the clean core traps, in the dipole's cell, with a search for lower electronic states, in our DFT code, 3 runs (576 atoms): 89 to 92 s each on one H100.", "dielectric-dependent r²SCAN hybrid single point of the defect in the dipole's cell, with a search for lower electronic states, in our DFT code (576 atoms): 125 s on one H100.", "dielectric-dependent r²SCAN hybrid single point of the host alone in the dipole's cell, with a search for lower electronic states, in our DFT code (576 atoms): 127 s on one H100.", "r²SCAN relaxation of the host alone in the perfect supercell, with a search for lower electronic states, in our DFT code (576 atoms): 36 s on one H100.", "r²SCAN relaxation of the defect in the perfect supercell, with a search for lower electronic states, in our DFT code, 8 runs (576 atoms): 41 to 86 s each on one H100.", "HSE06 single point of the defect in the perfect supercell, with a search for lower electronic states, in our DFT code, 3 runs (576 atoms): 88 to 94 s each on one H100.", "HSE06 single point of the host alone in the perfect supercell, with a search for lower electronic states, in our DFT code (576 atoms): 92 s on one H100.", "dielectric-dependent r²SCAN hybrid single point of the defect in the perfect supercell, with a search for lower electronic states, in our DFT code (576 atoms): 124 s on one H100.", "dielectric-dependent r²SCAN hybrid single point of the host alone in the perfect supercell, with a search for lower electronic states, in our DFT code (576 atoms): 130 s on one H100."]}